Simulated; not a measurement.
{"formula": "SrPd(SO4)2", "space_group": "R-3", "property": "refractive index and optical absorption", "method": {"name": "r²SCAN by independent particles, moved to HSE06's gap, without excitons, local fields, phonons or spin–orbit coupling", "program": "dft", "known_error": "We have no test on magnets, and in our tests on 54 other crystals with direct gaps over 1.2 eV, it missed the refractive index measured below the gap by 3% on average."}, "notes": ["In a magnet one shift for all transitions is crude, and those within an ion's own shell, which colour many such crystals, are missing.", "The onsets share the error of HSE06's gap. In our one test on a magnet of a 4d or 5d metal HSE06's gap was about 2 eV wider than the measured one, and in 44 magnetic insulators of 3d metals it missed by 0.7 eV on average.", "The remaining notes are on the crystal's structure and ground state.", "r²SCAN can choose the wrong magnetic order, or give one to a crystal that really has none."], "caution": "Some of these results are doubtful; see the notes after them.", "values": {"refractive_index_at_long_wavelengths": 1.78, "electronic_permittivity": 3.15, "refractive_index_at_589_nm": 1.81, "refractive_index_at_589_nm_by_polarisation": {"across c": 1.81, "along c": 1.8}, "birefringence_at_long_wavelengths": 0.008, "birefringence_at_589_nm": 0.01, "abbe_number": 31, "onset_of_direct_absorption_at_1_per_μm_eV": 3.55, "onset_above_band_gap_eV": 0.06, "onset_of_direct_absorption_at_10_per_μm_eV": 4.36, "direct_absorption_at_589_nm_per_μm": 0, "efficiency_of_an_ideal_solar_cell_0.5_μm_thick_by_direct_absorption_percent": 1.0}, "structure": {"cell": {"a": 4.862, "c": 21.516}, "sites": [["Sr", "3a", 0, 0, 0], ["Pd", "3b", 0, 0, 0.5], ["S", "6c", 0, 0, 0.2504], ["O", "6c", 0, 0, 0.3193], ["O", "18f", 0.0142, 0.2971, 0.7707]], "relaxed_in": "r²SCAN", "starting_structure": "a calculated one from the Alexandria database"}, "ground_state": {"method": "r²SCAN", "program": "dft", "energy_above_hull_meV_per_atom": 39, "magnetic_order": "antiferromagnetic"}, "notes_on_the_results": {"notes": ["Every transition is moved up by 1.54 eV, which makes the least direct gap 3.55 eV, as in HSE06. The band gap in HSE06 is 3.49 eV, and without phonons nothing is absorbed between the two.", "The transition across r²SCAN's least direct gap is forbidden or nearly so: its Kane energy 2|p|²/m is under 0.01 eV. No transition at that point up to 3.0 eV higher has a mean Kane energy of 1 eV.", "Some polarisation reaches 1 per μm at 3.55 eV, and at 3.67 eV all of them do, a spread of 0.13 eV. By axis, it is first reached at 3.55 eV across c and 3.67 eV along c.", "Up to 11 eV, the mean ε₂, smoothed by 0.1 eV, has 5 peaks, of which the lowest in energy and the most prominent are 0.45 at 3.8 eV, 2.3 at 5.0 eV, 1.5 at 6.8 eV and 3.5 at 10.7 eV.", "The order of its spins splits polarisations that the given structure makes alike, so the spread of the onsets is unsure, and the birefringence may owe something to that order.", "The remaining notes are on the crystal's structure and ground state.", "Without a U, the gap in r²SCAN of a compound with moments on an open d shell can be several times too narrow."]}, "run_times": {"this_property": ["HSE06 single point with band energies (24 atoms, 30 k-points, bands at 8 k-points, spin-polarised): 86 s on 16 vCPUs (AMD EPYC).", "r²SCAN single point with independent-particle optics (24 atoms, 128 k-points, 175 bands, k·p interpolation between the k-points, spin-polarised): 97 s on 16 vCPUs (AMD EPYC).", "r²SCAN single point with independent-particle optics (24 atoms, 128 k-points, 1 k-point for the optics, 54 empty bands, spin-polarised): 37 s on 16 vCPUs (AMD EPYC).", "Together these used 59 vCPU-minutes."]}}